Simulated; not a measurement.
{"material": "amorphous Sc₂Si₂O₇ on Ge", "family": "amorphous insulators on silicon, germanium and other cubic channels", "design": {"channel": "Ge", "host": "Sc", "guest": "Si", "share": 0.5, "nitrogen": 0}, "what": "one periodic stack of amorphous Sc₂Si₂O₇ and Ge(001), with two interfaces", "formula": "Sc24Ge88O100Si24", "method": "A stack is periodic, with two abrupt interfaces on Ge(001), and has no native oxide, interlayer, hydrogen or fixed charge. The insulator has just enough extra anions to take the electrons of the faces' cut bonds. The insulator was melted and quenched between the faces by the learned potential PET-MAD, with every mass set to 25 u, under restraints that keep the channel whole, its back bonds free of anions, the anions apart and the film unpolarised. Then r²SCAN relaxed it for up to about eight steps at one k-point, with the channel's inner planes held, and lined up the two sides by the potentials at their atoms. The insulator's edges are medians over 6 cells of the glass alone, which PET-MAD quenched and r²SCAN relaxed. They are from PBE0 with 1/ε∞ of exact exchange, in one snapshot of PET-MAD's zero-point and 300 K vibrations. The channel's edges are HSE06's at r²SCAN's lattice, with the valence edge raised as spin–orbit coupling raises r²SCAN's. The code is our DFT code, but for the channel's lattice and spin–orbit shift and the glass's ε∞, which are VASP's.", "check_against_measurements": {"summary": "This method failed its check, against internal photoemission from one group on 12 channels and photoemission from seven groups on silicon. Between channels, a change in the insulator's conduction edge over the channel's valence edge was 0.68 eV off (root mean square), where 0.5 was allowed and predicting no change gives 0.70. A change of insulator was 0.69 eV off for electrons, against 0.64, and 0.87 for holes, against 0.92. Without silica, both were about twice as far off as predicting no change. Against internal photoemission, the conduction edges of insulators other than silica lay 0.5 eV too low on silicon, on average, and 0.5 eV too high on germanium. Barriers for holes were 0.7 eV too high on average, and Al₂O₃'s and HfO₂'s on silicon 0.9 to 2.3 eV too high. Nine of the alloy channels weren't compared, SiGe among them. The channel's gap, which the barrier for electrons subtracts, is unchecked, as are the density, the permittivity and the bonds.", "properties": {}}, "caveats": ["The potential feels no long-range field, and it sets where the ions near the interface end up, and so the interface's dipole. Melting eight pairs again in r²SCAN moved their mean barriers by up to 0.7 eV, and the standard errors leave that out.", "A stack has a gap if r²SCAN gives it over 0.3 eV at its one k-point. The others are averaged in, and the mean is unsound if they are the majority.", "By our own rule, a cell is partly crystallised if its cations' strongest Bragg peak is over half a perfect crystal's. Glassy ones have 0.15 to 0.4 of it, and some lie between.", "The hybrid's gaps of these glasses can miss those of real films by about 2 eV either way. Silica's is 9.9 eV against a measured 8.9 (Afanas'ev and Stesmans, 2000)."], "this_stack": {"electron_barrier_ev": 3.574, "hole_barrier_ev": 3.267, "r2scan_gap_at_one_k_point_ev": 0.253}, "mean_of_all_stacks": {"electron_barrier_ev": 3.329, "hole_barrier_ev": 3.513, "percent_with_a_gap": 80.0}, "partly_crystallised": false, "strongest_bragg_peak_of_the_cations": 0.226, "mean_atom_of_the_channel_faces": {"bonds_to_insulator_anions": 2.0, "bonds_to_insulator_cations": 0.062, "bonds_along_the_face": 0.0, "share_with_under_four_bonds": 0.062}, "largest_force_left_ev_angstrom": 0.083, "quench_ps": 13.8, "structure_from_learned_potential": {"lattice_angstrom": [[11.361, 0.0, 0.0], [0.0, 11.361, 0.0], [0.0, 0.0, 33.156]], "sites_fractional": [["Ge", 0.9942, 0.9943, 0.42], ["Ge", 0.2121, 0.1885, 0.4313], ["Ge", 0.0148, 0.5289, 0.4294], ["Ge", 0.2068, 0.7516, 0.4358], ["Ge", 0.5294, 0.0202, 0.4223], ["Ge", 0.7318, 0.2314, 0.4329], ["Ge", 0.4912, 0.4938, 0.4375], ["Ge", 0.7901, 0.8037, 0.4427], ["Ge", 0.129, 0.3727, 0.3924], ["Ge", 0.3696, 0.1164, 0.3848], ["Ge", 0.1165, 0.8641, 0.3806], ["Ge", 0.373, 0.6394, 0.3951], ["Ge", 0.6189, 0.3738, 0.39], ["Ge", 0.8739, 0.1358, 0.3849], ["Ge", 0.6471, 0.8751, 0.3858], ["Ge", 0.8669, 0.6379, 0.3884], ["Ge", 0.0051, 0.259, 0.3443], ["Ge", 0.2474, 0.9931, 0.3419], ["Ge", 0.992, 0.7413, 0.3403], ["Ge", 0.2566, 0.5019, 0.3478], ["Ge", 0.4953, 0.2497, 0.3442], ["Ge", 0.7555, 0.0051, 0.3418], ["Ge", 0.5033, 0.7515, 0.3467], ["Ge", 0.7484, 0.5002, 0.3458], ["Ge", 0.125, 0.125, 0.2998], ["Ge", 0.375, 0.375, 0.2998], ["Ge", 0.125, 0.625, 0.2998], ["Ge", 0.375, 0.875, 0.2998], ["Ge", 0.625, 0.125, 0.2998], ["Ge", 0.875, 0.375, 0.2998], ["Ge", 0.625, 0.625, 0.2998], ["Ge", 0.875, 0.875, 0.2998], ["Ge", 0.0, 0.0, 0.257], ["Ge", 0.25, 0.25, 0.257], ["Ge", 0.0, 0.5, 0.257], ["Ge", 0.25, 0.75, 0.257], ["Ge", 0.5, 0.0, 0.257], ["Ge", 0.75, 0.25, 0.257], ["Ge", 0.5, 0.5, 0.257], ["Ge", 0.75, 0.75, 0.257], ["Ge", 0.125, 0.375, 0.2142], ["Ge", 0.375, 0.125, 0.2142], ["Ge", 0.125, 0.875, 0.2142], ["Ge", 0.375, 0.625, 0.2142], ["Ge", 0.625, 0.375, 0.2142], ["Ge", 0.875, 0.125, 0.2142], ["Ge", 0.625, 0.875, 0.2142], ["Ge", 0.875, 0.625, 0.2142], ["Ge", 0.0, 0.25, 0.1713], ["Ge", 0.25, 0.0, 0.1713], ["Ge", 0.0, 0.75, 0.1713], ["Ge", 0.25, 0.5, 0.1713], ["Ge", 0.5, 0.25, 0.1713], ["Ge", 0.75, 0.0, 0.1713], ["Ge", 0.5, 0.75, 0.1713], ["Ge", 0.75, 0.5, 0.1713], ["Ge", 0.125, 0.125, 0.1285], ["Ge", 0.375, 0.375, 0.1285], ["Ge", 0.125, 0.625, 0.1285], ["Ge", 0.375, 0.875, 0.1285], ["Ge", 0.625, 0.125, 0.1285], ["Ge", 0.875, 0.375, 0.1285], ["Ge", 0.625, 0.625, 0.1285], ["Ge", 0.875, 0.875, 0.1285], ["Ge", 0.9955, 0.0058, 0.0854], ["Ge", 0.2573, 0.2464, 0.0851], ["Ge", 0.0019, 0.497, 0.0856], ["Ge", 0.2531, 0.7535, 0.0836], ["Ge", 0.5005, 0.9967, 0.0848], ["Ge", 0.7577, 0.2467, 0.0853], ["Ge", 0.4959, 0.5038, 0.0841], ["Ge", 0.7524, 0.749, 0.0867], ["Ge", 0.1385, 0.3798, 0.0444], ["Ge", 0.3769, 0.1183, 0.0409], ["Ge", 0.1212, 0.8851, 0.0442], ["Ge", 0.3894, 0.6437, 0.0377], ["Ge", 0.6285, 0.3725, 0.0472], ["Ge", 0.8878, 0.1341, 0.038], ["Ge", 0.6373, 0.8781, 0.044], ["Ge", 0.874, 0.6232, 0.0446], ["Ge", 0.042, 0.2456, 0.9974], ["Ge", 0.23, 0.0154, 0.998], ["Ge", 0.0017, 0.7488, 0.0027], ["Ge", 0.2295, 0.5372, 0.0036], ["Ge", 0.5346, 0.2239, 0.0057], ["Ge", 0.7432, 0.0156, 0.9995], ["Ge", 0.5517, 0.7436, 0.9945], ["Ge", 0.7375, 0.5055, 0.0044], ["O", 0.4159, 0.3931, 0.7185], ["Si", 0.8737, 0.9487, 0.9164], ["O", 0.5242, 0.3529, 0.6391], ["Si", 0.9524, 0.6163, 0.8163], ["O", 0.8894, 0.8087, 0.7066], ["O", 0.4662, 0.9375, 0.462], ["O", 0.3031, 0.1919, 0.7206], ["O", 0.2571, 0.4979, 0.8766], ["O", 0.439, 0.6968, 0.8362], ["O", 0.9546, 0.9317, 0.621], ["O", 0.5426, 0.3309, 0.8821], ["Sc", 0.5117, 0.1683, 0.8379], ["Si", 0.4913, 0.0721, 0.5506], ["O", 0.7653, 0.8554, 0.7963], ["O", 0.4936, 0.8064, 0.5988], ["O", 0.4943, 0.1917, 0.7744], ["O", 0.6985, 0.2021, 0.6488], ["O", 0.0839, 0.1138, 0.5358], ["O", 0.2554, 0.8846, 0.8415], ["O", 0.4914, 0.5856, 0.6256], ["Sc", 0.6426, 0.5715, 0.6579], ["Si", 0.6674, 0.3253, 0.6283], ["Si", 0.1613, 0.2128, 0.7233], ["Si", 0.5356, 0.0698, 0.7488], ["O", 0.9073, 0.2578, 0.8843], ["O", 0.5674, 0.9631, 0.5315], ["O", 0.3091, 0.2779, 0.632], ["O", 0.5188, 0.102, 0.6994], ["Si", 0.4431, 0.536, 0.7239], ["Sc", 0.048, 0.3389, 0.8104], ["O", 0.581, 0.004, 0.8378], ["O", 0.7737, 0.285, 0.4837], ["Sc", 0.6034, 0.9588, 0.8977], ["O", 0.9525, 0.438, 0.4677], ["O", 0.8953, 0.918, 0.4531], ["O", 0.3769, 0.4387, 0.4717], ["Si", 0.0031, 0.7017, 0.8962], ["Si", 0.4687, 0.256, 0.9164], ["Si", 0.2506, 0.6367, 0.6661], ["Si", 0.2477, 0.5929, 0.9133], ["O", 0.2592, 0.5206, 0.6382], ["O", 0.7808, 0.4699, 0.5241], ["O", 0.6302, 0.6096, 0.9897], ["O", 0.1203, 0.2456, 0.6774], ["O", 0.3319, 0.2858, 0.9057], ["O", 0.0092, 0.7127, 0.8479], ["O", 0.9082, 0.0223, 0.7781], ["Si", 0.2246, 0.0255, 0.8425], ["Si", 0.6436, 0.7974, 0.5969], ["Sc", 0.0638, 0.0172, 0.5918], ["Si", 0.4106, 0.6899, 0.6068], ["O", 0.996, 0.4874, 0.8308], ["Si", 0.0853, 0.2521, 0.5499], ["O", 0.4471, 0.8841, 0.8861], ["O", 0.2817, 0.9265, 0.9601], ["O", 0.7684, 0.9454, 0.952], ["O", 0.6779, 0.7207, 0.5583], ["Sc", 0.8974, 0.4195, 0.9184], ["O", 0.4231, 0.5514, 0.7723], ["O", 0.5101, 0.1251, 0.9037], ["Sc", 0.7977, 0.927, 0.7397], ["Si", 0.1831, 0.2115, 0.6351], ["O", 0.6747, 0.0525, 0.7605], ["O", 0.1454, 0.6996, 0.9098], ["O", 0.6201, 0.1292, 0.4474], ["O", 0.9912, 0.6364, 0.7708], ["O", 0.2061, 0.3232, 0.5414], ["O", 0.0825, 0.1024, 0.7356], ["O", 0.2847, 0.1714, 0.4783], ["O", 0.7913, 0.9796, 0.8777], ["O", 0.3528, 0.036, 0.543], ["O", 0.5098, 0.2003, 0.529], ["Sc", 0.2085, 0.9997, 0.5074], ["O", 0.3109, 0.7465, 0.6367], ["Sc", 0.3225, 0.9542, 0.5982], ["O", 0.9651, 0.3169, 0.5343], ["O", 0.4628, 0.9576, 0.7651], ["O", 0.7385, 0.4378, 0.6443], ["O", 0.7562, 0.407, 0.868], ["O", 0.3497, 0.3344, 0.8277], ["Sc", 0.0655, 0.1728, 0.9083], ["O", 0.1856, 0.0463, 0.889], ["O", 0.9645, 0.0485, 0.9287], ["O", 0.2162, 0.8498, 0.4759], ["Sc", 0.4316, 0.8958, 0.8214], ["O", 0.568, 0.4927, 0.8279], ["O", 0.4893, 0.0637, 0.6003], ["O", 0.1595, 0.3112, 0.7601], ["O", 0.6594, 0.7794, 0.8633], ["O", 0.6312, 0.1164, 0.9843], ["O", 0.5784, 0.537, 0.4824], ["O", 0.345, 0.6173, 0.7029], ["O", 0.2371, 0.5055, 0.952], ["Sc", 0.8296, 0.8585, 0.6512], ["O", 0.3523, 0.081, 0.8309], ["O", 0.7026, 0.195, 0.8403], ["Si", 0.8127, 0.2825, 0.8479], ["Sc", 0.3547, 0.3002, 0.5121], ["Si", 0.6173, 0.4518, 0.8714], ["Sc", 0.624, 0.3507, 0.5303], ["Si", 0.7159, 0.7411, 0.8198], ["O", 0.7327, 0.9644, 0.6851], ["O", 0.9422, 0.8212, 0.9146], ["O", 0.5974, 0.5501, 0.9041], ["O", 0.6813, 0.3103, 0.5801], ["O", 0.1205, 0.6264, 0.4522], ["O", 0.7951, 0.425, 0.9649], ["O", 0.8881, 0.2811, 0.807], ["O", 0.8111, 0.6357, 0.824], ["Si", 0.5401, 0.8646, 0.4964], ["Sc", 0.3839, 0.4398, 0.6076], ["O", 0.9478, 0.584, 0.9146], ["O", 0.6677, 0.8154, 0.48], ["O", 0.1115, 0.6378, 0.0031], ["O", 0.614, 0.6894, 0.7891], ["O", 0.1475, 0.1393, 0.9771], ["Si", 0.508, 0.6081, 0.8065], ["Sc", 0.282, 0.8604, 0.9049], ["O", 0.1841, 0.9151, 0.566], ["O", 0.1174, 0.0658, 0.8124], ["O", 0.0813, 0.2319, 0.6001], ["O", 0.5603, 0.8058, 0.9469], ["O", 0.5741, 0.5652, 0.7108], ["O", 0.4878, 0.2988, 0.9621], ["Sc", 0.0389, 0.7464, 0.7295], ["Sc", 0.3533, 0.3042, 0.7687], ["Si", 0.0504, 0.0117, 0.7722], ["O", 0.142, 0.2952, 0.8623], ["O", 0.7001, 0.7266, 0.6364], ["Sc", 0.4213, 0.582, 0.5167], ["O", 0.0208, 0.3106, 0.9498], ["Sc", 0.5212, 0.7053, 0.8949], ["O", 0.1062, 0.0737, 0.4485], ["Sc", 0.6289, 0.0498, 0.6476], ["Si", 0.8745, 0.381, 0.5029], ["Si", 0.2713, 0.3559, 0.8678], ["O", 0.8417, 0.6822, 0.4714], ["Sc", 0.7553, 0.0301, 0.818], ["O", 0.1294, 0.6798, 0.6838], ["Sc", 0.4305, 0.2515, 0.68], ["O", 0.3518, 0.623, 0.569], ["O", 0.2106, 0.0688, 0.6285], ["O", 0.3545, 0.6845, 0.918], ["Sc", 0.7168, 0.6376, 0.5084], ["O", 0.4602, 0.4227, 0.548], ["O", 0.0929, 0.8835, 0.7604], ["O", 0.696, 0.9259, 0.6064], ["O", 0.4667, 0.7485, 0.5081]]}, "structure_after_r2scan": {"lattice_angstrom": [[11.361, 0.0, 0.0], [0.0, 11.361, 0.0], [0.0, 0.0, 33.156]], "sites_fractional": [["Ge", 0.9884, 0.9946, 0.4179], ["Ge", 0.2067, 0.1899, 0.4297], ["Ge", 0.0098, 0.5298, 0.4269], ["Ge", 0.2028, 0.7507, 0.434], ["Ge", 0.5218, 0.0229, 0.4211], ["Ge", 0.7255, 0.2316, 0.4306], ["Ge", 0.4863, 0.494, 0.4357], ["Ge", 0.7815, 0.8052, 0.4403], ["Ge", 0.1241, 0.3734, 0.3918], ["Ge", 0.364, 0.1193, 0.3838], ["Ge", 0.1128, 0.8642, 0.3797], ["Ge", 0.3705, 0.6406, 0.3949], ["Ge", 0.6164, 0.3761, 0.389], ["Ge", 0.87, 0.1373, 0.384], ["Ge", 0.6422, 0.8803, 0.3858], ["Ge", 0.8631, 0.6409, 0.3873], ["Ge", 0.0039, 0.2581, 0.3433], ["Ge", 0.2458, 0.9923, 0.3411], ["Ge", 0.9906, 0.7395, 0.3391], ["Ge", 0.2552, 0.501, 0.3473], ["Ge", 0.4947, 0.2495, 0.3435], ["Ge", 0.7539, 0.0046, 0.341], ["Ge", 0.503, 0.752, 0.3462], ["Ge", 0.7494, 0.5011, 0.3447], ["Ge", 0.125, 0.125, 0.2998], ["Ge", 0.375, 0.375, 0.2998], ["Ge", 0.125, 0.625, 0.2998], ["Ge", 0.375, 0.875, 0.2998], ["Ge", 0.625, 0.125, 0.2998], ["Ge", 0.875, 0.375, 0.2998], ["Ge", 0.625, 0.625, 0.2998], ["Ge", 0.875, 0.875, 0.2998], ["Ge", 0.0, 0.0, 0.257], ["Ge", 0.25, 0.25, 0.257], ["Ge", 0.0, 0.5, 0.257], ["Ge", 0.25, 0.75, 0.257], ["Ge", 0.5, 0.0, 0.257], ["Ge", 0.75, 0.25, 0.257], ["Ge", 0.5, 0.5, 0.257], ["Ge", 0.75, 0.75, 0.257], ["Ge", 0.125, 0.375, 0.2142], ["Ge", 0.375, 0.125, 0.2142], ["Ge", 0.125, 0.875, 0.2142], ["Ge", 0.375, 0.625, 0.2142], ["Ge", 0.625, 0.375, 0.2142], ["Ge", 0.875, 0.125, 0.2142], ["Ge", 0.625, 0.875, 0.2142], ["Ge", 0.875, 0.625, 0.2142], ["Ge", 0.0, 0.25, 0.1713], ["Ge", 0.25, 0.0, 0.1713], ["Ge", 0.0, 0.75, 0.1713], ["Ge", 0.25, 0.5, 0.1713], ["Ge", 0.5, 0.25, 0.1713], ["Ge", 0.75, 0.0, 0.1713], ["Ge", 0.5, 0.75, 0.1713], ["Ge", 0.75, 0.5, 0.1713], ["Ge", 0.125, 0.125, 0.1285], ["Ge", 0.375, 0.375, 0.1285], ["Ge", 0.125, 0.625, 0.1285], ["Ge", 0.375, 0.875, 0.1285], ["Ge", 0.625, 0.125, 0.1285], ["Ge", 0.875, 0.375, 0.1285], ["Ge", 0.625, 0.625, 0.1285], ["Ge", 0.875, 0.875, 0.1285], ["Ge", 0.9933, 0.0083, 0.0861], ["Ge", 0.2547, 0.2479, 0.0842], ["Ge", 0.0019, 0.4959, 0.0853], ["Ge", 0.2549, 0.751, 0.0834], ["Ge", 0.4971, 0.9968, 0.0851], ["Ge", 0.7546, 0.2502, 0.0851], ["Ge", 0.4937, 0.5043, 0.0838], ["Ge", 0.7504, 0.748, 0.0863], ["Ge", 0.1316, 0.3767, 0.0413], ["Ge", 0.3731, 0.1164, 0.0396], ["Ge", 0.1257, 0.8927, 0.0456], ["Ge", 0.3865, 0.6398, 0.0347], ["Ge", 0.6219, 0.3715, 0.0453], ["Ge", 0.883, 0.1351, 0.0383], ["Ge", 0.6295, 0.8751, 0.0442], ["Ge", 0.8615, 0.6112, 0.0435], ["Ge", 0.0335, 0.2393, 0.9948], ["Ge", 0.2277, 0.013, 0.9951], ["Ge", 0.0128, 0.7355, 0.0166], ["Ge", 0.225, 0.5323, 0.0008], ["Ge", 0.5319, 0.218, 0.0038], ["Ge", 0.7388, 0.013, 0.0029], ["Ge", 0.5495, 0.7442, 0.9918], ["Ge", 0.7252, 0.5001, 0.9995], ["O", 0.3952, 0.3821, 0.714], ["Si", 0.8541, 0.932, 0.9187], ["O", 0.5078, 0.3363, 0.6363], ["Si", 0.9381, 0.6079, 0.8131], ["O", 0.8775, 0.8048, 0.7058], ["O", 0.4597, 0.9386, 0.4607], ["O", 0.2817, 0.183, 0.7198], ["O", 0.2444, 0.4856, 0.8738], ["O", 0.4172, 0.6795, 0.8335], ["O", 0.9405, 0.9308, 0.6191], ["O", 0.5258, 0.3105, 0.8799], ["Sc", 0.4909, 0.1567, 0.8353], ["Si", 0.4791, 0.0666, 0.5503], ["O", 0.741, 0.8361, 0.7928], ["O", 0.4871, 0.7974, 0.5982], ["O", 0.4745, 0.181, 0.7728], ["O", 0.6851, 0.1899, 0.6464], ["O", 0.0751, 0.1155, 0.5331], ["O", 0.2333, 0.8714, 0.8397], ["O", 0.4828, 0.5761, 0.6248], ["Sc", 0.6332, 0.5666, 0.6586], ["Si", 0.6525, 0.3151, 0.6277], ["Si", 0.1406, 0.2098, 0.7229], ["Si", 0.5166, 0.0581, 0.7477], ["O", 0.899, 0.2516, 0.8757], ["O", 0.5563, 0.9591, 0.5309], ["O", 0.2915, 0.2724, 0.6309], ["O", 0.5019, 0.091, 0.6984], ["Si", 0.4215, 0.5235, 0.7215], ["Sc", 0.0246, 0.3293, 0.8097], ["O", 0.5583, 0.9896, 0.838], ["O", 0.7693, 0.2827, 0.4811], ["Sc", 0.5699, 0.9524, 0.8998], ["O", 0.9431, 0.439, 0.4645], ["O", 0.8897, 0.918, 0.4506], ["O", 0.373, 0.4339, 0.4691], ["Si", 0.9824, 0.6892, 0.8952], ["Si", 0.4496, 0.2441, 0.9155], ["Si", 0.2366, 0.6319, 0.6637], ["Si", 0.232, 0.5802, 0.9105], ["O", 0.248, 0.5163, 0.6356], ["O", 0.7721, 0.4675, 0.5215], ["O", 0.6381, 0.6188, 0.983], ["O", 0.1015, 0.2398, 0.6764], ["O", 0.3138, 0.2773, 0.9054], ["O", 0.973, 0.7076, 0.8472], ["O", 0.8878, 0.0107, 0.7809], ["Si", 0.2062, 0.013, 0.8413], ["Si", 0.6355, 0.7901, 0.5958], ["Sc", 0.0462, 0.0172, 0.5889], ["Si", 0.4036, 0.6819, 0.6059], ["O", 0.9872, 0.4827, 0.8295], ["Si", 0.0769, 0.2527, 0.548], ["O", 0.4259, 0.8665, 0.8831], ["O", 0.2711, 0.9181, 0.9577], ["O", 0.7782, 0.9241, 0.9613], ["O", 0.6692, 0.7154, 0.5567], ["Sc", 0.8812, 0.4058, 0.9143], ["O", 0.4011, 0.525, 0.7708], ["O", 0.4831, 0.1101, 0.9044], ["Sc", 0.7813, 0.9203, 0.739], ["Si", 0.165, 0.2079, 0.6339], ["O", 0.6542, 0.038, 0.761], ["O", 0.1272, 0.6829, 0.9049], ["O", 0.6134, 0.1316, 0.4457], ["O", 0.9906, 0.6345, 0.7696], ["O", 0.1996, 0.3215, 0.5405], ["O", 0.0527, 0.1078, 0.737], ["O", 0.2794, 0.1705, 0.4765], ["O", 0.7554, 0.953, 0.8834], ["O", 0.3411, 0.0315, 0.5417], ["O", 0.4997, 0.1955, 0.5293], ["Sc", 0.199, 0.9996, 0.5053], ["O", 0.303, 0.7395, 0.6353], ["Sc", 0.3045, 0.9508, 0.5966], ["O", 0.9591, 0.3188, 0.5313], ["O", 0.4421, 0.946, 0.7634], ["O", 0.7197, 0.4272, 0.6458], ["O", 0.7346, 0.3924, 0.8664], ["O", 0.3374, 0.3155, 0.8269], ["Sc", 0.0483, 0.1613, 0.904], ["O", 0.1702, 0.0344, 0.8879], ["O", 0.9419, 0.0404, 0.9218], ["O", 0.2088, 0.8498, 0.474], ["Sc", 0.4105, 0.8822, 0.8191], ["O", 0.5478, 0.4763, 0.8266], ["O", 0.4734, 0.0558, 0.5999], ["O", 0.1437, 0.3093, 0.7595], ["O", 0.6418, 0.7429, 0.8575], ["O", 0.6296, 0.1109, 0.9823], ["O", 0.5722, 0.5389, 0.4801], ["O", 0.3236, 0.6092, 0.7025], ["O", 0.2237, 0.4931, 0.9496], ["Sc", 0.8199, 0.8531, 0.6502], ["O", 0.335, 0.0647, 0.8295], ["O", 0.6895, 0.1764, 0.8382], ["Si", 0.7929, 0.2732, 0.8426], ["Sc", 0.3485, 0.2979, 0.5109], ["Si", 0.5951, 0.4353, 0.8703], ["Sc", 0.6172, 0.3471, 0.5297], ["Si", 0.6951, 0.7149, 0.8133], ["O", 0.7181, 0.9554, 0.6843], ["O", 0.9295, 0.8078, 0.9167], ["O", 0.5673, 0.5298, 0.9036], ["O", 0.6738, 0.3085, 0.5794], ["O", 0.1178, 0.6242, 0.4498], ["O", 0.7772, 0.4139, 0.9607], ["O", 0.86, 0.2903, 0.8006], ["O", 0.7942, 0.6124, 0.8131], ["Si", 0.5316, 0.863, 0.4948], ["Sc", 0.3727, 0.4322, 0.6061], ["O", 0.9289, 0.5702, 0.9132], ["O", 0.6593, 0.8152, 0.4785], ["O", 0.1182, 0.6477, 0.9944], ["O", 0.589, 0.6664, 0.7838], ["O", 0.1341, 0.1287, 0.975], ["Si", 0.4853, 0.5888, 0.8044], ["Sc", 0.2611, 0.846, 0.9029], ["O", 0.1681, 0.9155, 0.5636], ["O", 0.0988, 0.059, 0.8123], ["O", 0.0669, 0.2323, 0.5981], ["O", 0.5493, 0.8049, 0.9433], ["O", 0.5519, 0.5566, 0.7093], ["O", 0.4775, 0.2892, 0.9603], ["Sc", 0.0294, 0.744, 0.7271], ["Sc", 0.3357, 0.3007, 0.7668], ["Si", 0.029, 0.009, 0.7721], ["O", 0.1274, 0.2845, 0.8602], ["O", 0.6929, 0.7189, 0.635], ["Sc", 0.414, 0.5801, 0.5143], ["O", 0.0014, 0.2955, 0.9466], ["Sc", 0.5051, 0.6911, 0.8918], ["O", 0.1009, 0.0751, 0.446], ["Sc", 0.6135, 0.0387, 0.6469], ["Si", 0.8673, 0.3811, 0.5001], ["Si", 0.2564, 0.3431, 0.866], ["O", 0.8335, 0.6831, 0.4688], ["Sc", 0.7303, 0.0037, 0.8202], ["O", 0.1143, 0.6796, 0.6793], ["Sc", 0.4117, 0.2385, 0.678], ["O", 0.3461, 0.6187, 0.5672], ["O", 0.1918, 0.0655, 0.6265], ["O", 0.3368, 0.6737, 0.9161], ["Sc", 0.7111, 0.6369, 0.5063], ["O", 0.4538, 0.4202, 0.5459], ["O", 0.0775, 0.8862, 0.7567], ["O", 0.6858, 0.9194, 0.6054], ["O", 0.4568, 0.7468, 0.5055]]}, "definitions": "The barrier for holes is the channel's valence edge less the insulator's, and that for electrons is the insulator's conduction edge less the channel's. By our own rule, the glass's valence edge passes over one filled level for every 20 anions, which in oxides usually puts it 0.2 to 0.7 eV under the highest, and with nitrogen can put it further. Its conduction edge passes over up to as many empty levels that are spread over fewer than ten atoms.", "run_times": ["r²SCAN and HSE06 on the channel's crystal in our DFT code (8 atoms): 44 s on 16 vCPUs (Intel Xeon).", "melt, quench and vibrations of the glass with PET-MAD, 6 runs (110 atoms): 1,724 to 2,504 s each on 4 vCPUs (AMD EPYC).", "r²SCAN relaxation of the glass in our DFT code, 6 runs (110 atoms): 144 to 370 s each on 16 vCPUs (AMD EPYC, Intel Xeon).", "levels of the glass in our DFT code, once with HSE06 and twice with dielectric-dependent PBE0, 6 runs (110 atoms): 204 to 1,012 s each on 16 vCPUs (AMD EPYC).", "melt and quench of the insulator on the channel with PET-MAD, 10 runs (236 atoms): 1,069 to 1,780 s each on 16 vCPUs (AMD EPYC).", "r²SCAN relaxation of the stack in our DFT code, 10 runs (236 atoms): 254 to 833 s each on 16 vCPUs (AMD EPYC, Intel Xeon)."]}